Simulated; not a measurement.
{"formula": "Ca2LaMg2In2", "space_group": "R-3m", "property": "plasma frequency and Fermi velocity", "method": {"name": "r²SCAN", "program": "The DFT code and BoltzTraP2 26.3.1", "known_error": "In our tests on 28 metals, its plasma frequencies missed the measured ones by 13% in the median and were mostly too high, most of all in the magnets Fe and FeSn, at 1.7 and 2.6 times the measured."}, "notes": ["BoltzTraP2 interpolated the bands from 290 irreducible k-points. The sums over the Fermi surface are at 300 K, without spin–orbit coupling. The plasma frequency is Drude's, unscreened. All electrons are taken to have one mean free path λ, which isn't calculated. Correlations that make electrons heavier are left out.", "These are the figures of the magnetic order that is given, and can change much with that order.", "The remaining notes are on the crystal's structure and ground state.", "r²SCAN can give a metal moments that are too large, or that the real one lacks, and can choose the wrong order."], "values": {"plasma_frequency_eV": 2.41, "rms_fermi_velocity_1e5_m_per_s": 3.84, "resistivity_times_mean_free_path_1e-16_ohm_m2": 36.6, "lowest_plasma_frequency_eV": 2.06, "highest_plasma_frequency_eV": 2.56, "resistivity_times_mean_free_path_along_best_axis_1e-16_ohm_m2": 34.0, "resistivity_times_mean_free_path_along_worst_axis_1e-16_ohm_m2": 43.5, "spin_polarisation_of_current_percent": 29}, "structure": {"cell": {"a": 5.045, "c": 28.389}, "sites": [["Ca", "6c", 0, 0, 0.1304], ["La", "3a", 0, 0, 0], ["Mg", "6c", 0, 0, 0.4007], ["In", "6c", 0, 0, 0.2609]], "relaxed_in": "r²SCAN", "starting_structure": "a calculated one from the Alexandria database"}, "ground_state": {"method": "r²SCAN", "program": "dft", "energy_above_hull_meV_per_atom": 56, "magnetic_order": "ferromagnetic"}, "notes_on_the_results": {"notes": ["The plasma frequency is 2.56 eV in the ab plane and 2.06 along c, with a root mean square of 2.41.", "The resistivity times λ is 34.0 × 10⁻¹⁶ Ω m² in the ab plane and 43.5 along c, with a harmonic mean of 36.6.", "The mean plasma frequency is 1.93 eV for the majority spin and 1.43 eV for the minority spin, which add in squares. In these sums the two spins have 0.34 and 0.11 states per eV and atom, with root-mean-square velocities of 3.56 and 4.57 × 10⁵ m/s. With one relaxation time, the current's spin polarisation is 29%, in favour of the majority spin."]}, "run_times": {"this_property": ["r²SCAN single point with band energies, 5 runs (7 atoms, 500 k-points, spin-polarised): from 16 s (bands at 49 k-points) to 22 s (bands at 320 k-points) on 16 vCPUs (AMD EPYC), summing to 95 s.", "BoltzTraP2, band interpolation and Boltzmann transport, 3 runs (7 atoms, 11 bands): from 4 s (132 irreducible k-points) to 5 s (290 irreducible k-points) on 4 vCPUs (AMD EPYC), summing to 14 s.", "Together these used 26 vCPU-minutes."]}}